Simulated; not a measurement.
{"formula": "HfZr3O8", "space_group": "P1", "property": "Seebeck coefficient against doping and temperature", "of": {"carriers": "holes"}, "method": {"name": "Boltzmann equation at a constant relaxation time, on r²SCAN's bands with spin–orbit coupling", "program": "The DFT code and BoltzTraP2 26.3.1"}, "notes": ["BoltzTraP2 interpolated the bands from 421 k-points that symmetry leaves distinct, and misses further points near the edges by about 1 meV.", "Each mass is that of one parabolic band with as many holes and the same conductivity or Seebeck coefficient.", "The values without an axis are for grains of all orientations side by side. In so low a symmetry the axes are the conductivity's principal ones, which are found anew at each doping and temperature.", "While one sign of carrier conducts, the coefficient depends on how the relaxation time changes with energy, and not on its length. The second set of values has scattering in proportion to the density of states, which in doped crystals missed measurements by more, nearly always falling short, and sometimes had the wrong sign.", "Doping only moves the Fermi level in the static crystal's bands, which is crude at 10²¹ per cm³. Phonon drag and polarons are left out, and whether the crystal can be so doped or so heated isn't calculated.", "The remaining notes are on the crystal's structure and ground state.", "The gap in r²SCAN is typically 20 to 30% too narrow, by our tests."], "caution": "Some of these results are doubtful; see the notes after them.", "values": {"net_doping_per_cm3": [1e+18, 1e+19, 1e+20, 1e+21], "seebeck_coefficient_microvolt_per_K": {"300 K": [623, 426, 239, 113], "600 K": [759, 561, 366, 193], "900 K": [828, 629, 432, 244]}, "seebeck_coefficient_with_scattering_by_density_of_states_microvolt_per_K": {"300 K": [544, 347, 158, 33], "600 K": [655, 457, 262, 98], "900 K": [729, 531, 334, 154]}, "seebeck_coefficient_by_axis_microvolt_per_K": {"best conducting": {"300 K": [629, 432, 246, 121], "600 K": [768, 570, 375, 200], "900 K": [828, 629, 432, 240]}, "second": {"300 K": [621, 423, 236, 101], "600 K": [736, 538, 342, 163], "900 K": [799, 601, 404, 215]}, "third": {"300 K": [590, 392, 198, 67], "600 K": [754, 557, 366, 235], "900 K": [903, 705, 510, 336]}}, "conductivity_over_relaxation_time_1e18_per_ohm_m_s": {"300 K": [0.013, 0.13, 1.2, 9.5], "600 K": [0.0096, 0.096, 0.94, 8.5], "900 K": [0.0079, 0.079, 0.78, 7.3]}, "conductivity_over_relaxation_time_by_axis_1e18_per_ohm_m_s": {"best conducting": {"300 K": [0.024, 0.24, 2.3, 19], "600 K": [0.02, 0.19, 1.9, 18], "900 K": [0.016, 0.16, 1.6, 16]}, "second": {"300 K": [0.01, 0.1, 0.99, 7.7], "600 K": [0.0072, 0.072, 0.71, 6.0], "900 K": [0.0052, 0.052, 0.51, 4.6]}, "third": {"300 K": [0.0035, 0.035, 0.32, 1.5], "600 K": [0.002, 0.02, 0.19, 1.6], "900 K": [0.002, 0.02, 0.2, 1.9]}}, "fermi_level_below_the_valence_band_top_eV": {"300 K": [-0.12, -0.06, 0.0, 0.1], "600 K": [-0.32, -0.2, -0.07, 0.06], "900 K": [-0.54, -0.36, -0.18, 0.01]}, "conductivity_mass_in_electron_masses": {"300 K": [2.2, 2.2, 2.3, 3.0], "600 K": [2.9, 2.9, 3.0, 3.3], "900 K": [3.6, 3.6, 3.6, 3.8]}, "seebeck_mass_in_electron_masses": {"300 K": [2.7, 2.8, 2.9, 4.2], "600 K": [3.9, 3.9, 4.0, 4.5], "900 K": [4.4, 4.4, 4.5, 4.6]}, "highest_power_factor_over_relaxation_time_1e10_W_per_m_K2_s": {"300 K": 12, "600 K": 32, "900 K": 44}, "doping_at_that_power_factor_per_cm3": {"300 K": 1e+21, "600 K": 1e+21, "900 K": 1e+21}, "seebeck_coefficient_at_that_power_factor_microvolt_per_K": {"300 K": 113, "600 K": 193, "900 K": 244}, "gap_of_these_bands_eV": 4.41}, "structure": {"cell": {"a": 5.062, "b": 5.088, "c": 5.276, "alpha": 89.92, "beta": 89.98, "gamma": 89.85}, "sites": [["Hf", "1a", 0, 0, 0], ["Zr", "1a", 0.0015, 0.4996, 0.5627], ["Zr", "1a", 0.534, 0.9992, 0.501], ["Zr", "1a", 0.5339, 0.4999, 0.0624], ["O", "1a", 0.1996, 0.8585, 0.6688], ["O", "1a", 0.2, 0.3551, 0.8999], ["O", "1a", 0.3337, 0.8597, 0.1672], ["O", "1a", 0.3392, 0.361, 0.4006], ["O", "1a", 0.732, 0.7508, 0.8025], ["O", "1a", 0.7329, 0.2495, 0.7626], ["O", "1a", 0.8059, 0.7519, 0.3005], ["O", "1a", 0.807, 0.2502, 0.261]], "relaxed_in": "r²SCAN", "starting_structure": "an ordered model of a disordered alloy, made by putting other elements into a structure from the Materials Project or the Crystallography Open Database and relaxing it with the learned potential PET-OMat"}, "ground_state": {"method": "r²SCAN", "program": "dft", "energy_above_hull_meV_per_atom": 18, "magnetic_order": "none"}, "notes_on_the_results": {"notes": ["The bands have a gap of 4.41 eV, against a gap of 4.43 eV without spin–orbit coupling.", "Within 0.3 eV of their top, the valence bands have maxima at Γ (one valley), at Γ (one valley, 0.10 eV lower), at the zone-boundary point k = (0.5, 0, 0) (one valley, with one spin, 0.17 eV lower) and at Γ (one valley, 0.25 eV lower). Here k is in the reciprocal axes of the conventional cell. Valleys with a barrier of under 15 meV between them count as one. Where the coupling parts the spins, a valley that is named for a point may lie beside it.", "The highest power factor is sought among the dopings of 10¹⁷ to 10²¹ per cm³ that give the coefficient the carriers' own sign, and leave the Fermi level within 0.5 eV of the gap. At 300, 600 and 900 K it is still rising at one of those limits."], "on_the_method": {"known_error": "In our only tests with gaps over 1 eV in r²SCAN, on three oxides and TiCoSb, whose gaps reach 2.2 eV, it fell short of all 14 measured coefficients, typically by a third."}}, "run_times": {"this_property": ["r²SCAN+SOC single point with band energies, 3 runs (12 atoms, 72 k-points): from 14 s (bands at 7 k-points) to 67 s (bands at 306 k-points) on 16 vCPUs (AMD EPYC), summing to 2.0 min.", "BoltzTraP2, band interpolation and Boltzmann transport (12 atoms, 26 bands, 421 irreducible k-points): 18 s on 4 vCPUs (AMD EPYC).", "BoltzTraP2, band interpolation and search for valleys (12 atoms, 26 bands, 421 irreducible k-points): 8 s on 4 vCPUs (AMD EPYC).", "Together these used 34 vCPU-minutes."]}}